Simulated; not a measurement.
{"formula": "Mn3Cm2Sb3O14", "space_group": "C2/m", "property": "Mössbauer parameters", "of": {"nucleus": "121Sb"}, "method": {"name": "r²SCAN", "program": "dft", "known_error": "In our tests its isomer shifts missed 16 measured ones by 0.5 mm/s on average, and its quadrupole couplings missed 83 measured ones of various elements, three of them Sb's, by 10% in the median."}, "notes": ["The parameters are for atoms at rest. Velocities are for the γ ray of 37.13 keV. They are calculated without the U, on the structure and in the magnetic order that r²SCAN+U gave. The coupling is eQVzz, for the ground level's tabulated quadrupole moment Q of −543 mb (Stone, IAEA, INDC(NDS)-0833, 2021). A site's number counts its element's sites in the structure's order.", "The hyperfine field rests on the calculated magnetic order, leaves out its orbital and dipolar parts, and isn't given as a value. At Sb in Pd₂MnSb it was 15% too large (Phys. Rev. C 13, OSTI 7362589).", "The isomer shift is against InSb, from the density at the nucleus by a straight line that is fitted to the measured shifts of 16 sites. In our tests that line put InSb itself at +0.47 mm/s, and not at zero. How well it ranks similar crystals hasn't been tested.", "Spin–orbit coupling is left out, which can move the gradients at and beside Cm and Sb. In our tests it moved some heavy elements' by next to nothing, and Bi's in Bi₂Se₃ by over half.", "The gradients are those of the magnetic state, whose order, uneven filling of the orbitals or slight distortion can give a site a gradient or an asymmetry that the structure's symmetry forbids.", "The remaining notes are on the crystal's structure and ground state.", "Nearly all the compounds of Cm from which the hull is built are copies of like elements' compounds, so a missing competing phase is likelier than usual.", "In our tests on oxides, the gap in r²SCAN with a U missed measured ones by 0.5 eV on average, and was about as often too wide as too narrow.", "With spin–orbit coupling a gap in r²SCAN+U is usually too narrow, so it needn't be nearer the real one than the gap without.", "r²SCAN+U can choose the wrong magnetic order, or give one to a crystal that really has none."], "caution": "The crystal's structure or ground state is in some doubt; see the notes after the results.", "structure": {"cell": {"a": 12.318, "b": 7.343, "c": 7.279, "beta": 124.25}, "sites": [["Mn", "2a", 0, 0, 0], ["Mn", "2b", 0, 0.5, 0], ["Mn", "2c", 0, 0, 0.5], ["Cm", "4f", 0.25, 0.25, 0.5], ["Sb", "2d", 0, 0.5, 0.5], ["Sb", "4e", 0.25, 0.25, 0], ["O", "4i", 0.1078, 0, 0.3598], ["O", "4i", 0.1759, 0, 0.9414], ["O", "4i", 0.4113, 0, 0.6481], ["O", "8j", 0.1221, 0.295, 0.6774], ["O", "8j", 0.1279, 0.3054, 0.0837]], "relaxed_in": "r²SCAN+U (U = 1.7 eV on Mn)", "starting_structure": "a guess, made by putting other elements into another crystal's structure, with its cell estimated from like compounds, by learned potentials and a fit to DFT's volumes"}, "values": {"sites": {"Sb1": {"isomer_shift_mm_per_s": 8.01, "quadrupole_coupling_mm_per_s": 7.53, "Vzz_1e21_V_per_m2": -17.2, "asymmetry": 0.18, "Vzz_axis": "towards a neighbouring O", "contact_hyperfine_field_T": null}, "Sb2": {"isomer_shift_mm_per_s": 8.28, "quadrupole_coupling_mm_per_s": 3.76, "Vzz_1e21_V_per_m2": -8.58, "asymmetry": 0.22, "Vzz_axis": "towards a neighbouring O", "contact_hyperfine_field_T": null}}, "mean_isomer_shift_mm_per_s": 8.19}, "ground_state": {"method": "r²SCAN+U", "program": "dft", "energy_above_hull_meV_per_atom": 13, "magnetic_order": "ferrimagnetic"}, "notes_on_the_results": {"notes": ["At Sb1 the calculation gives a contact hyperfine field of +23.8 T, counted as positive along the crystal's net spin moment.", "At Sb2 the calculation gives a contact hyperfine field of +19.0 T, counted as positive along the crystal's net spin moment.", "By Löwdin's projections, Sb1's valence shell holds 0.97 s and 1.77 p electrons, of which the p orbital along the axis of Vzz holds 0.59 electrons, and the two across it 0.59 each on average; Sb2's valence shell holds 0.97 s and 1.77 p electrons, of which the p orbital along the axis of Vzz holds 0.59 electrons, and the two across it 0.59 each on average. These counts move charge from anions to cations, so they compare only between sites with like neighbours, and to about 0.03 electron. In our tests an imbalance of under 0.2 electron followed the gradient poorly. In a few test crystals an s electron was worth about −19 mm/s of shift, and a p electron +1.", "The remaining notes are on the crystal's structure and ground state.", "The electrons with a U may settle in several states, and this is the lowest that a search found in this cell."]}, "run_times": {"this_property": ["r²SCAN single point (22 atoms, 36 k-points, spin-polarised): 1.7 min on 4 vCPUs (Intel Xeon).", "r²SCAN single point, 2 runs (22 atoms, 144 k-points, spin-polarised): 72 to 73 s each on 16 vCPUs (Intel Xeon).", "r²SCAN single point with electric field gradients (22 atoms, 144 k-points, spin-polarised): 65 s on 16 vCPUs (Intel Xeon).", "Together these used 63 vCPU-minutes."]}}